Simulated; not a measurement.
{"subject": "Diffusion of one Mo adatom on Cu(111) with Sb in a quarter of its top layer", "series": ["Adatoms on Cu(111) with Sb in a quarter of its top layer, in which the adatom changes", "Mo adatoms on Cu(111), with a solute in a quarter of its top layer, in which the solute changes"], "substrate": "The cell has Cu₆₀Sb₄ and one adatom, in 10.07 × 10.07 Å at 60°, and is 21.7 Å high. It was cut from the fcc crystal (a = 3.561 Å in r²SCAN+rVV10), with close-packed rows along x, and its lowest 32 atoms are held. The added element's arrangement is a chosen model, p(2×2), and wasn't compared with others, such as mixed, clustered or misfitted ones. The clean slab was relaxed in each semilocal method, also from one random shake, which found nothing lower by over 0.02 eV. No other reconstruction was tried, whatever the real face does.", "method": {"r²SCAN+rVV10": "Plane-wave PAW in the DFT code, with a cutoff of 450 eV (the middle of a smooth one), 3 × 3 k-points centred on Γ, Gaussian smearing of 0.15 eV extrapolated to zero, and a dipole correction. Spin is collinear, with a free moment. Each site and saddle is converged to 0.03 eV/Å on DFT's own forces, and each saddle's DFT curvature along its path is negative or nearly zero, unless a doubt says otherwise. Forces had an SCF tolerance of 1e-6 eV an atom, which is looser than the default. Each energy had the default, and the program's search for lower electronic states.", "PBEsol": "Converged in the same way at its own lattice constant (+0.1%), with a cutoff of 420 eV. Its points began at r²SCAN+rVV10's, and it had no search of its own for other sites or paths.", "RPBE": "Converged in the same way at its own lattice constant (+3.2%), with a cutoff of 420 eV. Its points began at r²SCAN+rVV10's, and it had no search of its own for other sites or paths.", "search": "The learned potential PET-MAD-S v1.6.0 and then PET-OMat-S v1.0.0, corrected to this case's 26 r²SCAN+rVV10 points, proposed the structures. From 10 unlike places it found 2 sites and traced 1 path between sites, and 6 exchanges with one surface atom, of which DFT followed the lowest if it came within about 0.6 eV of the hops. Every energy here is DFT's, but which sites a saddle joins, and the stability of each point in other directions, rest on that corrected potential. An exchange that DFT didn't follow can still end far below the adatom's lowest site.", "left_out": "The energies have no zero-point or thermal part, and no spin–orbit coupling. The cell is neutral, and the surface has no defects but those named."}, "known_errors": ["No measurement on a strained, capped, alloyed or partly covered metal was compared. Against 87 measured barriers on flat faces, mostly of metals, r²SCAN+rVV10's median error is 26% (0.08 eV), more often too high than too low, which misses our mark of 20%. Between cases that share an adatom or a substrate and differ by over 0.1 eV, it has the right order in 169 of 186 pairs, with a mean error of 47% of the mean difference. The measurements have errors too, and those of different laboratories sometimes differ severalfold. On the 67 that all three have, the median errors are 25% in r²SCAN+rVV10, 26% in PBEsol and 19% in RPBE.", "Against 26 measured adsorption energies of metal atoms, nearly all on metals, r²SCAN+rVV10's median error is 26% (0.53 eV; always guessing the measured median gives 15%), and it binds too strongly in 21. That misses our mark of 10%.", "A harder search from other starts, begun on another potential, was made for 24 random cases of this sort. It changed none of 31 barriers by over 0.03 eV, and 2 more had a value in only one of the searches. Rearranged structures are only met by chance, and it met one over 0.1 eV below the usual search's lowest in 1 of those cases. In one its lowest site was 1.6 eV (20%) higher.", "In 15 random cases on flat metals, two more layers with a finer k-mesh and more vacuum changed barriers by a mean of 0.01 eV (2% of their mean size) and at most 0.03 eV, and adsorption energies by a mean of 0.04 eV (1% or less of their mean size) and at most 0.14 eV. In 1 case the larger cell gave no barrier. In one more the two cells' lowest sites were unlike structures, 2.8 eV apart.", "In 11 random cases on flat metals, a wider cell changed barriers by a mean of 0.01 eV (3% of their mean size) and at most 0.07 eV, and adsorption energies by a mean of 0.04 eV (1% of their mean size) and at most 0.11 eV. In one more the two cells' lowest sites were unlike structures, 1.1 eV apart."], "meanings": "An adsorption energy is from the clean slab and the free atom, and is negative where the atom binds. A barrier for hopping is the highest saddle on the lowest route that was found from the adatom's lowest site to a copy of it, less that site's energy. A structure counts as rearranged, and not as a site, if an atom of the slab has left its place, or if the adatom lies over 2 Å below where it would touch the slab from above (by covalent radii).", "energies_eV": {"barrier for hopping, in the easiest direction": {"r²SCAN+rVV10": 0.178, "PBEsol": 0.372, "RPBE": 0.229}, "adsorption energy": {"r²SCAN+rVV10": -2.379, "PBEsol": -3.08, "RPBE": -2.043}}, "agreement_between_methods": ["The barrier for hopping spans 0.194 eV among these 3 methods, or 75% of their mean size.", "The adsorption energy spans 1.037 eV among these 3 methods, or 41% of their mean size.", "They agree on the sign of each energy that more than one of them gives."], "rates_per_second": {"about": "At 25, 100, 250 and 400 °C, for crossing one copy of that saddle from the site that its barrier counts from, by transition-state theory with no tunnelling or recrossing. Every method takes r²SCAN+rVV10's prefactors, which treat the adatom alone, on a held slab, as a quantum harmonic oscillator. The prefactors haven't been checked against measurements, and an error of 0.1 eV in a barrier changes a rate 49-fold at 25 °C and 5.6-fold at 400 °C.", "hopping, in the easiest direction": {"prefactor": "1.6e12, 1.6e12, 1.6e12, 1.6e12 (from vibrations of 2.4, 2.4 and 4.1 THz at the site, and 3.6 and 4.2 THz across the saddle)", "r²SCAN+rVV10": "1.5e9, 6.2e9, 3.0e10, 7.3e10", "PBEsol": "8.1e5, 1.5e7, 4.1e8, 2.6e9", "RPBE": "2.1e8, 1.3e9, 9.8e9, 3.0e10", "fastest_over_slowest": "1.9e3, 4.2e2, 74, 28"}}, "routes_in_r²SCAN+rVV10": {"barrier for hopping, in the easiest direction": "Routes of this height span the whole plane. On the corrected potential one of them has 2 moves, of 2.9 and 2.9 Å, and advances by (5.0, 0.0) Å."}, "sites_and_saddles_in_r²SCAN+rVV10": {"lowest site": {"place": "an fcc hollow (above no atom of the second layer)", "nearest_neighbours_A": "3 Cu at 2.62, 3 Sb at 3.01", "height_over_the_clean_slab's_outermost_atom_A": 1.33, "most_displaced_atom_of_the_slab": "Sb, by 0.33 Å", "adatom's_Bader_charge_e": 0.5, "adatom's_Hirshfeld_moment_muB": 3.55, "cell's_moment_muB": 3.52, "change_in_the_work_function_eV": -0.38, "atoms_around_the_adatom_A": "Mo 0.00 0.00 0.00; Cu 1.28 -0.74 -2.16; Cu 0.00 1.48 -2.16; Cu -1.28 -0.74 -2.16; Sb 2.45 1.42 -1.01; Sb -2.46 1.42 -1.01; Sb 0.00 -2.84 -1.01"}, "saddle of the hop": {"energy_over_the_lowest_site_eV": 0.178, "place": "the site atop an atom", "nearest_neighbours_A": "1 Cu at 2.46, 2 Sb at 2.81", "height_over_the_clean_slab's_outermost_atom_A": 1.46, "most_displaced_atom_of_the_slab": "Sb, by 0.38 Å", "adatom's_Bader_charge_e": 0.48, "adatom's_Hirshfeld_moment_muB": 3.8, "cell's_moment_muB": 4.27, "change_in_the_work_function_eV": -0.47, "adatom's_rough_share_of_the_motion_along_the_path": 0.96, "atoms_around_the_adatom_A": "Mo 0.00 0.00 0.00; Cu 0.00 0.00 -2.46; Sb -1.29 -2.25 -1.08; Sb 1.31 2.24 -1.08; Cu -2.44 -0.07 -2.14; Cu -1.16 2.15 -2.14; Cu 1.18 -2.15 -2.15; Cu 2.45 0.06 -2.15"}, "other site 1": {"energy_over_the_lowest_site_eV": 0.021, "place": "an hcp hollow (above an atom of the second layer)", "nearest_neighbours_A": "3 Cu at 2.63, 3 Sb at 3.02", "height_over_the_clean_slab's_outermost_atom_A": 1.35, "most_displaced_atom_of_the_slab": "Sb, by 0.32 Å", "adatom's_Bader_charge_e": 0.5, "adatom's_Hirshfeld_moment_muB": 3.63, "cell's_moment_muB": 3.78, "change_in_the_work_function_eV": -0.38, "atoms_around_the_adatom_A": "Mo 0.00 0.00 0.00; Cu 1.28 0.74 -2.18; Cu -1.28 0.74 -2.18; Cu 0.00 -1.48 -2.18; Sb 0.00 2.83 -1.04; Sb -2.46 -1.42 -1.04; Sb 2.46 -1.42 -1.04; Cu 0.00 0.00 -4.19"}}, "clean_surface": {"work_function_eV": {"r²SCAN+rVV10": 4.46, "PBEsol": 4.39, "RPBE": 4.2}}, "free_atom": {"moment_muB": {"r²SCAN+rVV10": 6.0, "PBEsol": 6.0, "RPBE": 6.0}}, "notes_on_the_results": {"doubts": ["The methods give the adatom unlike spins at its lowest site, with 3.5 μB in r²SCAN+rVV10, 1.5 μB in PBEsol and 2.2 μB in RPBE."]}, "run_times": ["r²SCAN+rVV10 relaxation of a bulk metal in the DFT code (1 atoms): 8 s on 8 vCPUs (AMD EPYC).", "r²SCAN+rVV10 relaxation of a clean slab (64 atoms): 304 s on 16 vCPUs (AMD EPYC).", "search for sites and paths on the learned potential PET-MAD-S v1.6.0 (65 atoms): 334 s on 8 vCPUs (Intel Xeon).", "r²SCAN+rVV10 single points that steer the search in the DFT code, 11 runs (65 atoms): 67 to 366 s each on 16 vCPUs (AMD EPYC, AMD EPYC 9755, Intel Xeon).", "search for sites and paths on the learned potential PET-OMat-S v1.0.0, corrected to the DFT points so far, 3 runs (65 atoms): 96 to 268 s each on 8 vCPUs (AMD EPYC).", "r²SCAN+rVV10 points that settle a minimum, and its search for lower states, in the DFT code, 2 runs (65 atoms): 326 to 379 s each on 16 vCPUs (Intel Xeon).", "r²SCAN+rVV10 points that settle a saddle, and its search for lower states, in the DFT code (65 atoms): 458 s on 16 vCPUs (AMD EPYC).", "r²SCAN+rVV10 single point of a clean slab, with the search for lower states, in the DFT code (64 atoms): 415 s on 16 vCPUs (AMD EPYC).", "r²SCAN+rVV10 states of a free atom in the DFT code (1 atoms): 25 s on 8 vCPUs (AMD EPYC).", "r²SCAN+rVV10 single points for the adatom's vibrations in the DFT code, 2 runs (65 atoms): 298 to 358 s each on 16 vCPUs (AMD EPYC).", "PBEsol relaxation of a bulk metal in the DFT code (1 atoms): 7 s on 8 vCPUs (AMD EPYC).", "PBEsol relaxation of a clean slab, 2 runs (64 atoms): 19 to 295 s each on 16 vCPUs (AMD EPYC).", "PBEsol single point of a clean slab, with the search for lower states, in the DFT code (64 atoms): 165 s on 16 vCPUs (AMD EPYC).", "PBEsol states of a free atom in the DFT code (1 atoms): 10 s on 8 vCPUs (AMD EPYC).", "PBEsol points that settle a minimum, and its search for lower states, in the DFT code, 2 runs (65 atoms): 304 to 400 s each on 16 vCPUs (AMD EPYC, AMD EPYC 9755).", "PBEsol points that settle a saddle, and its search for lower states, in the DFT code (65 atoms): 420 s on 16 vCPUs (AMD EPYC).", "RPBE relaxation of a bulk metal in the DFT code (1 atoms): 6 s on 8 vCPUs (AMD EPYC).", "RPBE relaxation of a clean slab, 2 runs (64 atoms): 27 to 191 s each on 16 vCPUs (AMD EPYC).", "RPBE single point of a clean slab, with the search for lower states, in the DFT code (64 atoms): 268 s on 16 vCPUs (AMD EPYC).", "RPBE states of a free atom in the DFT code (1 atoms): 9 s on 8 vCPUs (AMD EPYC).", "RPBE points that settle a minimum, and its search for lower states, in the DFT code, 2 runs (65 atoms): 348 to 433 s each on 16 vCPUs (AMD EPYC, Intel Xeon 6975P-C).", "RPBE points that settle a saddle, and its search for lower states, in the DFT code (65 atoms): 416 s on 16 vCPUs (Intel Xeon)."]}